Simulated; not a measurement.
{"formula": "C12H11CdCl2N5O3", "space_group": "P-1", "property": "vacancy", "of": {"defect": "O vacancy", "site": ["O", "2i", 0.0862, 0.2894, 0.1288], "charge": 0}, "method": {"name": "r²SCAN+rVV10 supercell, relaxed in a fixed cell", "program": "dft", "known_error": "In 25 pure metals the vacancy's energy was 0.3 eV from the measured one on average and up to 1.1 eV off, and O's in twelve oxides 0.8 eV and up to 1.9; no alloy or metallic compound was checked, and of magnetic compounds only two oxides, whose O vacancies were 0.3 and 0.9 eV too high."}, "notes": ["It is in a supercell of 136 atoms that repeats every 11.5 Å.", "In the compound the chemical potential of O is at most its element's, and wherever it is lower, the vacancy costs less by as much.", "Only the neutral defect was calculated, though in a crystal with a gap a charged one may cost less.", "An element's sites are numbered in the order in which the structure lists them.", "The remaining notes are on the crystal's structure and ground state.", "The gap in r²SCAN+rVV10 is typically 20 to 30% too narrow, by our tests."], "values": {"formation_energy_with_its_atom_put_in_its_element_eV": 1.65, "the_same_with_no_atom_moved_eV": 1.76, "element_as": "O₂ molecules", "change_of_net_moment_muB": 0.0}, "structure": {"cell": {"a": 7.153, "b": 9.149, "c": 11.325, "alpha": 82.58, "beta": 90.02, "gamma": 88.43}, "sites": [["Cd", "2i", 0.2498, 0.4171, 0.4957], ["C", "2i", 0.0755, -0.0003, 0.7284], ["C", "2i", 0.1076, 0.144, 0.6801], ["C", "2i", 0.1283, 0.8873, 0.6631], ["C", "2i", 0.2132, 0.9217, 0.5531], ["C", "2i", 0.2231, 0.5755, 0.076], ["C", "2i", 0.2272, 0.4652, 0.0018], ["C", "2i", 0.2421, 0.0693, 0.511], ["C", "2i", 0.3167, 0.5173, 0.8956], ["C", "2i", 0.3318, 0.8314, 0.0662], ["C", "2i", 0.3369, 0.1101, 0.3976], ["C", "2i", 0.367, 0.6598, 0.9068], ["C", "2i", 0.4713, 0.7624, 0.8233], ["O", "2i", 0.0862, 0.2894, 0.1288], ["O", "2i", 0.1642, 0.2381, 0.9527], ["O", "2i", 0.5039, 0.8901, 0.8353], ["N", "2i", 0.1548, 0.3224, 0.0296], ["N", "2i", 0.1873, 0.1776, 0.5743], ["N", "2i", 0.3072, 0.6928, 0.0175], ["N", "2i", 0.3727, 0.2472, 0.3692], ["N", "2i", 0.4676, 0.3042, 0.2734], ["H", "2i", 0.0103, 0.9755, 0.8147], ["H", "2i", 0.0692, 0.2366, 0.7268], ["H", "2i", 0.1026, 0.7737, 0.6969], ["H", "2i", 0.1651, 0.5759, 0.164], ["H", "2i", 0.2569, 0.836, 0.5002], ["H", "2i", 0.2589, 0.9215, 0.0109], ["H", "2i", 0.2756, 0.8182, 0.156], ["H", "2i", 0.3383, 0.4559, 0.8215], ["H", "2i", 0.3775, 0.0249, 0.3436], ["H", "2i", 0.4796, 0.8558, 0.0693], ["H", "2i", 0.4841, 0.4142, 0.2739], ["Cl", "2i", 0.0463, 0.5256, 0.648], ["Cl", "2i", 0.433, 0.6217, 0.3687]], "relaxed_in": "r²SCAN+rVV10", "starting_structure": "a measured one from the Crystallography Open Database"}, "ground_state": {"method": "r²SCAN+rVV10", "program": "dft", "energy_above_hull_meV_per_atom": 327, "magnetic_order": "none"}, "notes_on_the_results": {"notes": ["Of the sites that DFT relaxed, the cheapest is O1.", "Relaxing moves the nearest atom, N, by 0.29 Å inwards. The distances that shorten by 0.4 Å or more, to under 3.6 Å, are 1 H–O from 3.34 to 2.92 Å and 1 H–N from 3.63 to 3.20 Å.", "The crystal's gap in r²SCAN+rVV10 is 2.43 eV, and the vacancy leaves 2.0 electrons in it, about 0.8 eV above the valence band.", "A learned potential (PET-OMat) gave DFT its first guesses, and found no other low minimum by pushing the atoms around this vacancy. From the undistorted crystal, DFT reached the same energy. Also relaxed: O2, 0.07 eV higher (its largest move is N's 0.09 Å and its highest filled level lies about 0.8 eV above the valence band). A further site was relaxed only with that potential, which puts O3 higher, though it can misrank them.", "The remaining notes are on the crystal's structure and ground state.", "Its volume ends 6% smaller than in the measured structure from which it began. The calculation leaves out thermal and zero-point expansion."]}, "run_times": {"this_property": ["The learned potential PET-OMat, relaxations of a supercell with a vacancy (135 atoms, 3 defect positions): 7.5 min on 16 vCPUs (Intel Xeon).", "r²SCAN+rVV10 relaxation in a fixed cell, 4 runs (8 k-points): from 40 s (135 atoms, 9 steps) to 1.8 min (135 atoms, 8 steps) on 16 vCPUs, summing to 5.1 min.", "r²SCAN+rVV10 single point, 12 runs: from 16 s (68 atoms, 16 k-points) to 51 s (135 atoms, 8 k-points, spin-polarised) on 16 vCPUs (AMD EPYC), summing to 6.6 min.", "Together these used 5.1 vCPU-hours.", "Its runs, timed or not, include those on the perfect crystal, but not any shared ones behind its element's energy."]}}